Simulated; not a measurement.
{"formula": "RhCu6Au", "space_group": "P4/mmm", "property": "plasma frequency and Fermi velocity", "method": {"name": "r²SCAN", "program": "The DFT code and BoltzTraP2 26.3.1", "known_error": "In our tests on 28 metals, its plasma frequencies missed the measured ones by 13% in the median and were mostly too high, most of all in the magnets Fe and FeSn, at 1.7 and 2.6 times the measured."}, "notes": ["BoltzTraP2 interpolated the bands from 195 irreducible k-points. The sums over the Fermi surface are at 300 K, without spin–orbit coupling. The plasma frequency is Drude's, unscreened. All electrons are taken to have one mean free path λ, which isn't calculated. Correlations that make electrons heavier are left out."], "values": {"plasma_frequency_eV": 5.29, "rms_fermi_velocity_1e5_m_per_s": 5.72, "resistivity_times_mean_free_path_1e-16_ohm_m2": 10.9, "lowest_plasma_frequency_eV": 5.2, "highest_plasma_frequency_eV": 5.46, "resistivity_times_mean_free_path_along_best_axis_1e-16_ohm_m2": 10.0, "resistivity_times_mean_free_path_along_worst_axis_1e-16_ohm_m2": 11.4}, "structure": {"cell": {"a": 3.685, "c": 7.406}, "sites": [["Rh", "1a", 0, 0, 0], ["Cu", "1c", 0.5, 0.5, 0], ["Cu", "1d", 0.5, 0.5, 0.5], ["Cu", "4i", 0, 0.5, 0.2433], ["Au", "1b", 0, 0, 0.5]], "relaxed_in": "r²SCAN", "starting_structure": "a calculated one from the Alexandria database"}, "ground_state": {"method": "r²SCAN", "program": "dft", "energy_above_hull_meV_per_atom": 7, "magnetic_order": "none"}, "notes_on_the_results": {"notes": ["The plasma frequency is 5.20 eV in the ab plane and 5.46 along c, with a root mean square of 5.29. On their own k-mesh, these sums have 0.41 states per eV and atom at the Fermi level.", "The resistivity times λ is 11.4 × 10⁻¹⁶ Ω m² in the ab plane and 10.0 along c, with a harmonic mean of 10.9."]}, "run_times": {"this_property": ["r²SCAN single point with band energies, 2 runs (8 atoms, 432 k-points): 18 s (bands at 90 k-points) and 26 s (bands at 195 k-points) on 4 vCPUs (AMD EPYC).", "r²SCAN single point with band energies (8 atoms, 432 k-points, bands at 320 k-points): 14 s on 16 vCPUs (AMD EPYC).", "BoltzTraP2, band interpolation and Boltzmann transport, 2 runs (8 atoms, 7 bands): 16 s (90 irreducible k-points) and 20 s (195 irreducible k-points) on 4 vCPUs (AMD EPYC).", "Together these used 9.1 vCPU-minutes."]}}